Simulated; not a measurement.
{"formula": "PbGa2S4", "space_group": "Fddd", "property": "band gap", "method": {"name": "HSE06, without phonons or spin–orbit coupling, but for the values that name the coupling", "program": "dft", "known_error": "In our tests on 56 compounds of Tl, Pb or Bi, HSE06 without spin–orbit coupling missed the measured gap by 0.5 eV on average, and was usually too wide."}, "notes": ["HSE06's band edges were sought on its k-mesh, at points where the ground state's bands lie at or near their edges, and where its own levels pointed to a narrower gap. So a place that symmetry doesn't fix is usually taken from those bands, and is only rough.", "The change that spin–orbit coupling makes to the gap is from HSE06 made self-consistent with it.", "HSE06's band edges weren't searched for again with the coupling, so its gap with that may really be narrower.", "In our tests on 16 gaps under 4 eV, HSE06 with the coupling was 0.2 eV narrower than measured on average, and it can be 1 eV narrower in an ionic crystal.", "Coordinates of k are in the reciprocal axes of the conventional cell."], "caution": "The crystal's structure or ground state is in some doubt; see the notes after the results.", "structure": {"origin_choice": 2, "cell": {"a": 12.223, "b": 20.526, "c": 20.923}, "sites": [["Pb", "8a", 0.125, 0.125, 0.125], ["Pb", "8b", 0.125, 0.125, 0.625], ["Pb", "16g", 0.125, 0.125, 0.3728], ["Ga", "32h", 0.0858, 0.3039, 0.2499], ["Ga", "32h", 0.1236, 0.2626, 0.7504], ["S", "32h", 0.0008, -0.0001, 0.9176], ["S", "32h", 0.001, 0.2503, 0.6679], ["S", "32h", 0.005, 0.3449, 0.4992], ["S", "32h", 0.0152, 0.0778, 0.7509]], "relaxed_in": "r²SCAN", "starting_structure": "a calculated one from the Materials Project"}, "values": {"band_gap_eV": 3.24, "gap_type": "indirect", "valence_top_at": "near k = (0.38, 0, 0)", "conduction_bottom_at": "near k = (0.53, 0.67, 0)", "least_direct_gap_eV": 3.32, "least_direct_gap_at": "near k = (0.54, 0.61, 0)", "band_gap_with_spin_orbit_eV": 2.76, "gap_type_with_spin_orbit": "direct, or nearly so", "least_direct_gap_with_spin_orbit_eV": 2.76}, "measured": ["The measured band gap is 2.85 eV, an indirect gap, at room temperature, by optical absorption, on a single crystal, taken here to be of the form with space group Fddd (Garcia-Sanchez et al., Journal of Materials Chemistry C, 2023).", "A measured gap includes the effects of vibrations and of spin–orbit coupling, which usually narrow it, and an optical one is lower again by the exciton's binding. Where the gap is indirect, a value that isn't said to be direct or indirect may be the lowest direct gap.", "Measured: band gap 2.85 eV (single crystal, 300 K, optical absorption).", "Measured: band gap 2.67 eV (orthorhombic).", "Measured: smallest direct gap 2.91 eV (300 K, optical absorption)."], "ground_state": {"method": "r²SCAN", "program": "dft", "energy_above_hull_meV_per_atom": 0, "band_gap_eV": 2.77, "band_gap_with_spin_orbit_eV": 2.34, "magnetic_order": "none"}, "notes_on_the_results": {"notes": ["At their nearest, the two edges' k-points lie 0.22 Å⁻¹ apart.", "The remaining notes are on the crystal's structure and ground state.", "Learned potentials relaxed some other structures of this formula and put them higher, and DFT didn't calculate them, so one may still be lower.", "The ground state's band edges weren't searched for again with spin–orbit coupling, so its gap with that may be too wide."]}, "run_times": {"this_property": ["HSE06 single point with band energies, 2 runs (56 atoms, 4 k-points): 92 s (bands at 4 k-points) and 2.5 min (bands at 7 k-points) on 32 vCPUs (Intel Xeon).", "HSE06+SOC single point with band energies (56 atoms, 4 k-points, bands at 4 k-points): 22 min on 32 vCPUs (Intel Xeon).", "Together these used 14 vCPU-hours."]}}